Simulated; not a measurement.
{"formula": "C22H32MnN12O10", "space_group": "P-1", "property": "Bader charges", "method": {"name": "r²SCAN+rVV10, with Bader's analysis of the density", "program": "our DFT code", "known_error": "In our tests on over 100 crystals, our DFT code's and VASP's mean charges of an element differed by 0.01 e in the median, and by about 0.3 e at most, in perchlorates, where our DFT code's match a calculation with all the electrons."}, "notes": ["Sites are numbered by element in the order of the structure's list, and are given only where an element's atoms differ by 0.05 e or more.", "A Bader charge is not an oxidation state: in a salt it's usually smaller, and in an alloy it also counts how the atoms share the space.", "Our own script averages the atoms' charges, and gives any maximum of the density on a bond between two like atoms of a non-metal or metalloid to those atoms.", "The remaining notes are on the crystal's structure and ground state.", "Without a U, the gap in r²SCAN+rVV10 of a compound with moments on an open d shell can be several times too narrow.", "r²SCAN+rVV10 can choose the wrong magnetic order, or give one to a crystal that really has none."], "caution": "The crystal's structure or ground state is in some doubt; see the notes after the results.", "structure": {"cell": {"a": 8.412, "b": 8.766, "c": 10.87, "alpha": 110.21, "beta": 107.62, "gamma": 102.61}, "sites": [["Mn", "1a", 0, 0, 0], ["C", "2i", 0.0697, 0.2838, 0.452], ["C", "2i", 0.1157, 0.4934, 0.8877], ["C", "2i", 0.1841, 0.1698, 0.6231], ["C", "2i", 0.2567, 0.4595, 0.9646], ["C", "2i", 0.2873, 0.637, 0.8065], ["C", "2i", 0.3327, 0.1319, 0.6923], ["C", "2i", 0.3627, 0.2635, 0.4978], ["C", "2i", 0.3325, 0.7362, 0.4488], ["C", "2i", 0.4225, 0.5163, 0.96], ["C", "2i", 0.4346, 0.6049, 0.8757], ["C", "2i", 0.486, 0.1642, 0.6675], ["O", "2i", 0.0441, 0.1501, 0.6402], ["O", "2i", 0.0739, 0.9227, 0.1728], ["O", "2i", 0.1266, 0.277, 0.1617], ["O", "2i", 0.2486, 0.0114, 0.9874], ["O", "2i", 0.3708, 0.3168, 0.4085], ["N", "2i", 0.1287, 0.5826, 0.8113], ["N", "2i", 0.2118, 0.2371, 0.5282], ["N", "2i", 0.3598, 0.0641, 0.7881], ["N", "2i", 0.3973, 0.8827, 0.2535], ["N", "2i", 0.4796, 0.9433, 0.1815], ["N", "2i", 0.5031, 0.2291, 0.5728], ["H", "2i", -0.0154, 0.4462, 0.887], ["H", "2i", 0.0206, 0.7116, 0.4948], ["H", "2i", 0.0026, 0.8131, 0.6603], ["H", "2i", 0.0107, 0.896, 0.2294], ["H", "2i", 0.0359, 0.3228, 0.1844], ["H", "2i", 0.1278, 0.4106, 0.457], ["H", "2i", 0.188, 0.9039, 0.2071], ["H", "2i", 0.211, 0.2888, 0.2524], ["H", "2i", 0.2331, 0.3881, 0.0251], ["H", "2i", 0.2675, 0.8242, 0.4266], ["H", "2i", 0.2836, 0.0281, 0.9126], ["H", "2i", 0.2973, 0.712, 0.746], ["H", "2i", 0.2423, 0.6019, 0.3758], ["H", "2i", 0.3437, 0.9905, 0.052], ["H", "2i", 0.3664, 0.7577, 0.5597], ["H", "2i", 0.4422, 0.3463, 0.134]], "relaxed_in": "r²SCAN+rVV10", "starting_structure": "a measured one from the Crystallography Open Database"}, "values": {"mean_charges_e": {"Mn": 1.61, "C": 0.59, "O": -1.27, "N": -0.92, "H": 0.29}, "charges_of_unlike_sites_e": {"C1": 0.32, "C2": 0.56, "C3": 1.43, "C4": -0.03, "C5": 0.55, "C6": 0.5, "C7": 1.93, "C8": 0.32, "C9": -0.01, "C10": -0.03, "C11": 1.0, "O1": -1.24, "O2": -1.3, "O3": -1.29, "O4": -1.31, "O5": -1.24, "N1": -1.32, "N2": -1.24, "N3": -0.7, "N4": -0.77, "N5": -0.17, "N6": -1.33, "H1": 0.07, "H2": 0.08, "H3": 0.07, "H4": 0.64, "H5": 0.62, "H6": 0.05, "H7": 0.63, "H8": 0.64, "H9": 0.12, "H10": 0.08, "H11": 0.64, "H12": 0.06, "H13": 0.06, "H14": 0.64, "H15": 0.08, "H16": 0.1}, "mean_basin_volumes_Å3": {"Mn": 10.0, "C": 8.5, "O": 17.1, "N": 13.1, "H": 4.4}}, "ground_state": {"method": "r²SCAN+rVV10", "program": "our DFT code", "energy_above_hull_meV_per_atom": 181, "magnetic_order": "ferromagnetic", "kind_of_order_is_decided_in_this_method": false}, "notes_on_the_results": {"notes": ["The remaining notes are on the crystal's structure and ground state.", "Its volume ends 8% smaller than in the measured structure from which it began. The calculation leaves out thermal and zero-point expansion.", "The magnetic order is undecided, since the lowest states are too close to rank with confidence. The spins lie 8.4 Å or more apart and hardly couple, so they would be paramagnetic at all but the lowest temperatures."]}, "run_times": {"this_property": ["Our DFT code, r²SCAN+rVV10 single point with Bader charges (77 atoms, 80 k-points, spin-polarised): 2.9 min on 16 vCPUs (AMD EPYC)."]}}